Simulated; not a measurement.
{"formula": "Rh", "space_group": "Fm-3m", "property": "the elastic constants, and the bulk, shear and Young's moduli", "method": {"name": "small strains, starting from the crystal as relaxed in BEEF-vdW", "program": "VASP 6.6.1", "run_in": "BEEF-vdW", "as_run": ["VASP strained the relaxed crystal, in BEEF-vdW."], "in_general": "The cell is strained slightly along each independent direction, its atoms are relaxed, and the elastic constants are read from the stresses, in the ground state's own method and magnetic order. The moduli are Hill's means for a dense polycrystal at 0 K. They say how a perfect crystal gives at first, and nothing of when it yields or breaks. Our DFT code, VASP or ABINIT gives the forces and stresses, and our own scripts fit the constants to them. Outside our DFT code they also relax the atoms, and they correct VASP's stress for its cutoff."}, "notes": ["VASP strained the relaxed crystal, in BEEF-vdW."], "values": {"bulk_modulus_in_GPa": 236, "shear_modulus_in_GPa": 141, "Young's_modulus_in_GPa": 352}, "structure": {"cell": {"a": 3.853}, "sites": [["Rh", "4a", 0, 0, 0]], "relaxed_in": "BEEF-vdW", "starting_structure": "a measured one from the Crystallography Open Database"}, "notes_on_the_results": {"notes": ["Elastic constants in GPa (atoms relaxed under strains of about 2%): C₁₁ = 375, C₁₂ = 166, C₄₄ = 172.", "A polycrystal, by Hill's mean: bulk modulus 236 GPa, shear modulus 141 GPa, Young's modulus 352 GPa, Poisson's ratio 0.25."]}, "run_times": {"this_calculation": ["The learned potential PET-OMat, finite-difference Hessian to precondition DFT's relaxation, 2 runs (1 atom): 1 s each on 4 vCPUs (Intel Xeon).", "VASP, BEEF-vdW relaxation in a fixed cell for the elastic constants, 2 runs (1 atom, 30×30×30 k-mesh, 1 step): 94 s to 1.8 min each on 16 vCPUs.", "Together these used 53 vCPU-minutes."]}}